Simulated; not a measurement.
{"formula": "LaY2In6", "space_group": "P6/mmm", "property": "Bader charges", "method": {"name": "r²SCAN, with Bader's analysis of the density", "program": "our DFT code", "known_error": "In our tests on over 100 crystals, our DFT code's and VASP's mean charges of an element differed by 0.01 e in the median, and by about 0.3 e at most, in perchlorates, where our DFT code's match a calculation with all the electrons."}, "notes": ["A Bader charge is not an oxidation state: in a salt it's usually smaller, and in an alloy it also counts how the atoms share the space.", "Our own script averages the atoms' charges, and gives any maximum of the density on a bond between two like atoms of a non-metal or metalloid to those atoms.", "Electrons between the atoms, as in an electride, count as an atom's unless the density has a maximum there."], "values": {"mean_charges_e": {"La": 1.16, "Y": 1.42, "In": -0.67}, "mean_basin_volumes_Å3": {"La": 24.5, "Y": 19.1, "In": 28.8}}, "structure": {"cell": {"a": 8.622, "c": 3.66}, "sites": [["La", "1a", 0, 0, 0], ["Y", "2c", "1/3", "2/3", 0], ["In", "6k", 0.3363, 0, 0.5]], "relaxed_in": "r²SCAN", "starting_structure": "a calculated one from the Alexandria database"}, "ground_state": {"method": "r²SCAN", "program": "our DFT code", "energy_above_hull_meV_per_atom": 50, "magnetic_order": "none"}, "run_times": {"this_property": ["Our DFT code, r²SCAN single point with Bader charges (9 atoms, 468 k-points): 20 s on 4 vCPUs (AMD EPYC)."]}}